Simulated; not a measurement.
{"material": "amorphous SiO₂/largely crystalline HfO₂ with an oxide layer of 75% Ga and 25% Al", "family": "dipole layers between amorphous silica and largely crystalline hafnia", "design": {"dopant": "Al", "codopant": "Ga", "share": 75}, "added_cations_1e14_per_cm2": {"Al": 1.81, "Ga": 5.44}, "method": "Learned potentials made this structure. NEP89 quenched the two films, and PET-MAD relaxed them, and then, with every mass set to 25 u, melted the middle of the stack at 5000 K, held it at 3200 K for 4.5 ps, cooled it to 1400 K in 9 ps and then to 100 K, and relaxed it. r²SCAN at 500 eV (PAW, Γ point, dipole correction) then relaxed it for up to 12 steps, towards 0.12 eV/Å. Atoms tagged 0 stayed where the potentials put them, and those tagged 2 moved as one body. The undoped stacks' and crystalline oxides' values were calculated beforehand in the DFT code, with the same PAW files. A threshold shift is the vacuum step of a blank, which is the same stack with a layer of HfO₂, less this stack's.", "check_against_measurements": "This method missed its check: for six elements, differences between mean shifts were 0.32 V off, where 0.25 was allowed and predicting no change gives 0.44. That supports a large change's direction, and not its size. The other quantities are unchecked. Measured with Al alone, in other stacks: +40 mV for each 10¹⁴/cm² (Suarez-Segovia et al., IEEE Electron Device Letters), and +0.12 V for 0.56 nm of its oxide (Zheng et al., IEEE Transactions on Electron Devices, 2022). No measured shift was compared for Ga.", "limits": "There is no silicon channel, gate metal or fixed charge, and the layer was put at the interface by hand. The potentials have no explicit long-range electrostatics. PET-MAD's energies favour large dipoles more than r²SCAN's do, so it probably exaggerates differences between layers. The slab's free faces can set its gap. The melt's height is fixed by an assumed volume for each oxide, which the added thickness mostly repeats.", "note": "This is one small glass. Its step scatters from glass to glass by 0.6 to 1.2 V, depending on the layer, so only the mean of many is a prediction. A state's shares are as the DFT code divides it among the atoms, and another division would give other shares.", "zero_of_the_shifts": "The blank only adds HfO₂ to HfO₂, which should shift nothing, yet its vacuum step lies 0.26 ± 0.05 V from that of the stack with no layer, for an unknown cause. So the zero of these shifts is unsure by about that much, and those from the blank were mostly more negative than the measured ones.", "threshold_shift_of_all_cells_V": {"mean": 0.098, "standard_error": 0.073, "cells": 128, "mean_from_the_stack_with_no_layer": 0.363}, "r2SCAN": {"vacuum_step_hafnia_less_silica_eV": -1.743, "slab_gap_eV": 4.404, "highest_filled_state_shares": {"O": 0.95, "Si": 0.0, "Hf": 0.05, "Ga": 0.0, "Al": 0.0}, "lowest_empty_state_shares": {"O": 0.52, "Si": 0.02, "Hf": 0.28, "Ga": 0.16, "Al": 0.01}, "threshold_shift_V": 0.173, "largest_force_left_eV_per_angstrom": 0.073, "dopants": {"Al": {"effective_coordination_number": 4.87, "oxygen_bond_angstrom": 1.885, "share_of_its_oxygens_on_Si": 0.2, "share_of_its_oxygens_on_Hf": 0.8}, "Ga": {"effective_coordination_number": 4.14, "oxygen_bond_angstrom": 1.869, "share_of_its_oxygens_on_Si": 0.32, "share_of_its_oxygens_on_Hf": 0.63}}, "Si_O_Si_bridges": 43, "oxygens_on_one_Si": 10, "O_O_bonds": 0}, "structure_from_the_learned_potentials": {"cell_angstrom": [10.5, 10.5, 29.0], "elements": "O Si Si O O Si Si O O Si O O O O O O Si Si O O O O O Si O O O O O Si O O Si Si Si O O O O O Si O Si O O Si O Si O O O O O O Si Si Si O Si O Si O O O O O Si Si Si O O O O O O O Hf O O Hf Hf O Hf O Hf O O Hf O O O Hf O O Hf O Hf O O Hf O O O O Hf O O O Hf Hf O O O Hf O Hf O Hf O O O Hf O Hf O Hf O O O Hf O O Hf O O Hf O Hf O O O Hf O O Ga Ga O O O O Ga O O Al O Al Ga O O Ga Ga O O O", "tags": "01110110100100100000110011110000010110001101001101000110001101001101100012212112121121211212222111121122221221122221211121122112121112212211212211111111111111111111", "positions_angstrom": [[3.617, 1.126, 7.594], [1.568, 1.303, 11.051], [0.247, 5.79, 12.857], [8.422, 1.471, 10.498], [2.63, 7.328, 5.768], [5.788, 5.989, 12.691], [2.917, 6.979, 13.682], [6.095, 4.151, 6.005], [7.655, 9.683, 15.717], [1.507, 3.139, 6.39], [9.418, 0.23, 6.222], [1.948, 8.221, 10.242], [2.141, 4.634, 6.151], [0.182, 6.115, 6.214], [6.292, 2.952, 10.365], [10.441, 2.784, 6.058], [6.279, 2.517, 6.195], [1.749, 6.162, 6.544], [7.219, 9.412, 7.073], [8.988, 1.961, 8.144], [1.736, 4.104, 17.974], [10.262, 4.641, 13.952], [2.459, 2.173, 5.494], [8.832, 9.543, 7.174], [5.814, 4.431, 13.092], [4.33, 8.721, 11.064], [8.246, 9.161, 12.76], [2.486, 8.34, 12.92], [9.32, 8.074, 6.778], [2.61, 7.685, 8.863], [4.846, 8.746, 6.534], [6.202, 2.205, 7.794], [6.778, 5.261, 6.995], [5.38, 7.783, 16.538], [9.443, 6.507, 7.15], [0.389, 1.007, 9.981], [8.546, 4.299, 10.349], [1.699, 2.822, 7.985], [9.465, 6.393, 8.781], [7.808, 2.2, 5.743], [8.385, 7.564, 12.571], [5.72, 6.408, 11.088], [3.26, 8.761, 6.311], [0.06, 5.528, 11.259], [5.09, 1.649, 5.478], [9.194, 1.832, 6.52], [2.795, 1.874, 10.151], [2.756, 8.954, 11.462], [9.324, 9.931, 8.673], [8.458, 7.021, 11.029], [3.969, 6.852, 9.177], [2.619, 8.9, 7.789], [6.53, 4.688, 8.495], [2.206, 10.442, 11.64], [7.834, 2.936, 10.943], [3.077, 2.262, 8.621], [6.088, 8.315, 7.441], [6.265, 6.781, 6.95], [9.24, 5.787, 10.297], [1.828, 5.891, 13.162], [3.602, 1.123, 5.964], [4.401, 6.588, 13.268], [8.343, 5.433, 6.65], [1.749, 6.509, 8.151], [6.578, 4.707, 17.918], [9.809, 7.068, 13.248], [5.746, 3.326, 8.872], [9.414, 0.934, 9.341], [5.068, 7.559, 10.163], [5.972, 8.356, 9.073], [3.092, 10.142, 5.461], [4.138, 3.494, 8.722], [2.16, 1.003, 17.961], [0.272, 7.908, 21.516], [0.321, 9.659, 23.47], [1.631, 7.872, 17.857], [1.686, 9.657, 21.996], [4.335, 9.891, 18.993], [5.122, 9.31, 16.002], [6.935, 2.65, 22.014], [0.249, 7.766, 19.372], [5.524, 0.905, 21.526], [8.582, 2.464, 17.381], [6.716, 1.121, 14.402], [9.527, 4.401, 23.106], [9.142, 8.041, 18.19], [8.379, 9.655, 23.536], [2.99, 2.684, 17.039], [6.843, 3.516, 15.612], [8.047, 4.4, 21.727], [2.785, 7.22, 15.274], [6.935, 6.151, 22.014], [3.122, 9.655, 23.53], [8.381, 6.154, 23.536], [1.686, 2.656, 21.993], [6.643, 9.627, 19.894], [5.404, 8.047, 19.429], [8.474, 6.328, 16.223], [4.381, 1.094, 16.495], [6.938, 9.652, 22.01], [0.993, 9.639, 19.836], [4.133, 5.906, 19.285], [5.565, 2.65, 23.486], [5.52, 4.4, 21.528], [1.685, 6.157, 21.996], [2.801, 7.907, 21.712], [9.518, 6.038, 19.732], [8.05, 7.902, 21.722], [9.525, 7.903, 23.106], [5.329, 4.278, 19.428], [6.69, 6.334, 19.901], [5.521, 7.896, 21.527], [8.38, 2.65, 23.539], [9.527, 0.904, 23.105], [5.566, 6.149, 23.486], [3.351, 9.943, 17.167], [0.27, 4.406, 21.514], [5.726, 0.986, 19.303], [10.119, 8.683, 15.573], [9.571, 3.18, 15.77], [0.322, 2.656, 23.471], [0.336, 2.628, 14.124], [6.705, 2.674, 19.926], [4.268, 4.404, 23.108], [5.565, 9.653, 23.477], [2.646, 5.975, 17.87], [1.504, 6.079, 19.705], [2.804, 0.905, 21.71], [4.373, 2.595, 18.84], [4.269, 7.903, 23.108], [6.585, 7.788, 17.689], [6.881, 1.166, 17.536], [0.56, 1.028, 19.247], [2.8, 4.409, 21.712], [0.321, 6.154, 23.472], [8.073, 6.154, 18.351], [0.275, 0.91, 21.514], [4.27, 0.903, 23.106], [3.979, 4.515, 16.798], [1.437, 2.67, 19.975], [8.052, 0.903, 21.719], [0.194, 4.288, 19.375], [3.123, 2.656, 23.522], [3.123, 6.158, 23.527], [8.544, 8.205, 16.379], [8.17, 10.427, 14.04], [1.061, 2.208, 12.299], [8.047, 2.853, 12.557], [9.54, 2.486, 19.18], [0.735, 5.953, 16.406], [1.161, 7.755, 15.987], [9.257, 4.492, 17.777], [7.118, 6.78, 13.24], [9.782, 5.038, 15.956], [1.828, 2.516, 15.382], [6.142, 0.387, 15.997], [6.794, 3.043, 13.85], [9.847, 0.8, 14.402], [9.943, 0.825, 17.373], [5.743, 4.809, 16.217], [0.137, 10.459, 15.879], [1.834, 9.773, 15.899], [5.632, 6.53, 15.624], [4.102, 7.741, 17.583]]}, "structure_after_r2SCAN": {"cell_angstrom": [10.5, 10.5, 29.0], "elements": "O Si Si O O Si Si O O Si O O O O O O Si Si O O O O O Si O O O O O Si O O Si Si Si O O O O O Si O Si O O Si O Si O O O O O O Si Si Si O Si O Si O O O O O Si Si Si O O O O O O O Hf O O Hf Hf O Hf O Hf O O Hf O O O Hf O O Hf O Hf O O Hf O O O O Hf O O O Hf Hf O O O Hf O Hf O Hf O O O Hf O Hf O Hf O O O Hf O O Hf O O Hf O Hf O O O Hf O O Ga Ga O O O O Ga O O Al O Al Ga O O Ga Ga O O O", "tags": "01110110100100100000110011110000010110001101001101000110001101001101100012212112121121211212222111121122221221122221211121122112121112212211212211111111111111111111", "positions_angstrom": [[3.617, 1.126, 7.594], [1.57, 1.283, 10.984], [0.174, 5.812, 12.729], [8.476, 1.428, 10.51], [2.63, 7.328, 5.768], [5.735, 5.984, 12.636], [2.833, 6.915, 13.583], [6.095, 4.151, 6.005], [7.389, 9.659, 15.378], [1.507, 3.139, 6.39], [9.418, 0.23, 6.222], [1.936, 8.219, 10.236], [2.141, 4.634, 6.151], [0.182, 6.115, 6.214], [6.31, 2.916, 10.355], [10.441, 2.784, 6.058], [6.279, 2.517, 6.195], [1.749, 6.162, 6.544], [7.219, 9.412, 7.073], [8.988, 1.961, 8.144], [1.53, 4.081, 17.572], [10.112, 4.691, 13.79], [2.459, 2.173, 5.494], [8.832, 9.543, 7.174], [5.765, 4.43, 13.062], [4.314, 8.714, 11.07], [8.114, 9.13, 12.485], [2.428, 8.317, 12.896], [9.32, 8.074, 6.778], [2.61, 7.685, 8.863], [4.846, 8.746, 6.534], [6.202, 2.205, 7.794], [6.778, 5.261, 6.995], [5.204, 7.758, 16.207], [9.443, 6.507, 7.15], [0.442, 0.952, 9.88], [8.58, 4.211, 10.229], [1.699, 2.822, 7.985], [9.465, 6.393, 8.781], [7.808, 2.2, 5.743], [8.302, 7.537, 12.435], [5.703, 6.386, 11.04], [3.26, 8.761, 6.311], [0.035, 5.503, 11.152], [5.09, 1.649, 5.478], [9.194, 1.832, 6.52], [2.83, 1.852, 10.145], [2.735, 8.956, 11.453], [9.324, 9.931, 8.673], [8.341, 6.882, 10.953], [3.969, 6.852, 9.177], [2.619, 8.9, 7.789], [6.53, 4.688, 8.495], [2.202, 10.449, 11.642], [7.866, 2.897, 10.88], [3.077, 2.262, 8.621], [6.088, 8.315, 7.441], [6.265, 6.781, 6.95], [9.205, 5.718, 10.224], [1.749, 5.85, 13.039], [3.602, 1.123, 5.964], [4.295, 6.536, 13.12], [8.343, 5.433, 6.65], [1.749, 6.509, 8.151], [6.361, 4.702, 17.612], [9.765, 7.117, 13.086], [5.746, 3.326, 8.872], [9.441, 0.921, 9.317], [5.06, 7.566, 10.152], [5.972, 8.356, 9.073], [3.092, 10.142, 5.461], [4.138, 3.494, 8.722], [1.923, 0.928, 17.608], [0.032, 7.897, 21.135], [0.081, 9.648, 23.09], [1.501, 7.961, 17.52], [1.447, 9.646, 21.615], [4.105, 9.882, 18.657], [4.876, 9.251, 15.622], [6.696, 2.64, 21.634], [0.068, 7.759, 19.004], [5.285, 0.894, 21.145], [8.299, 2.462, 17.062], [6.492, 1.088, 14.058], [9.288, 4.39, 22.726], [8.943, 8.049, 17.886], [8.14, 9.644, 23.155], [2.756, 2.609, 16.695], [6.668, 3.368, 15.47], [7.807, 4.389, 21.347], [2.618, 7.095, 15.183], [6.696, 6.14, 21.633], [2.883, 9.644, 23.15], [8.142, 6.144, 23.155], [1.447, 2.645, 21.613], [6.44, 9.625, 19.521], [5.226, 8.069, 19.07], [8.264, 6.335, 15.917], [4.146, 1.025, 16.156], [6.699, 9.642, 21.629], [0.77, 9.634, 19.483], [3.866, 5.808, 18.872], [5.326, 2.64, 23.106], [5.28, 4.389, 21.147], [1.446, 6.146, 21.615], [2.562, 7.897, 21.331], [9.312, 6.029, 19.393], [7.81, 7.892, 21.342], [9.286, 7.892, 22.725], [5.073, 4.249, 19.065], [6.454, 6.354, 19.534], [5.282, 7.885, 21.147], [8.14, 2.639, 23.159], [9.288, 0.893, 22.724], [5.327, 6.138, 23.106], [3.106, 9.845, 16.839], [0.03, 4.395, 21.134], [5.479, 0.973, 18.923], [9.868, 8.718, 15.317], [9.293, 3.175, 15.465], [0.083, 2.646, 23.091], [0.037, 2.619, 13.845], [6.475, 2.646, 19.541], [4.029, 4.394, 22.728], [5.325, 9.642, 23.096], [2.44, 5.95, 17.406], [1.287, 6.068, 19.299], [2.564, 0.894, 21.329], [4.126, 2.562, 18.479], [4.029, 7.893, 22.728], [6.44, 7.836, 17.316], [6.637, 1.097, 17.188], [0.309, 1.017, 18.881], [2.56, 4.398, 21.331], [0.082, 6.144, 23.092], [7.872, 6.149, 18.029], [0.035, 0.9, 21.133], [4.03, 0.892, 22.726], [3.765, 4.428, 16.376], [1.214, 2.651, 19.586], [7.813, 0.892, 21.339], [-0.006, 4.286, 18.992], [2.884, 2.645, 23.142], [2.883, 6.147, 23.147], [8.288, 8.222, 16.107], [7.958, 10.399, 13.744], [0.963, 2.242, 12.127], [8.092, 2.904, 12.503], [9.304, 2.492, 18.837], [0.478, 6.011, 16.179], [0.919, 7.802, 15.694], [9.033, 4.487, 17.447], [7.053, 6.793, 13.187], [9.558, 5.043, 15.67], [1.511, 2.398, 15.107], [5.884, 0.341, 15.652], [6.709, 2.972, 13.691], [9.606, 0.783, 14.082], [9.698, 0.829, 17.024], [5.549, 4.726, 15.907], [-0.05, 10.485, 15.55], [1.626, 9.737, 15.496], [5.445, 6.456, 15.364], [3.971, 7.72, 17.297]]}, "run_times": ["melt and quench of 2 cells with the learned potential PET-MAD, 64 runs (164 atoms): 2,758 to 4,999 s each on 4 vCPUs (AMD EPYC, Intel Xeon).", "r²SCAN relaxation, 128 runs (164 atoms): 114 to 558 s each on 16 vCPUs (AMD EPYC, Intel Xeon).", "HSE06 single point, 4 runs (164 atoms): 427 to 525 s each on 16 vCPUs (AMD EPYC)."]}